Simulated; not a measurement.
{"series": "A free film of a compound in the phase polar orthorhombic (Pca2₁) with (010) faces, 4 layers of cations thick, at its crystal's own lattice, with 2 × (H2O taken up) on each face of the cell", "what_changes": "the compound", "about": "These values are gathered from the members' own records, and the series may have further members that aren't given here. A pair of members is compared in the methods that have both. The methods disagree on it if two put it in opposite orders, each by more than any stated margin, and it's otherwise too close to tell if one is within that margin. Signs are counted likewise. A percentage is null where the mean size is within the margin. Agreement between methods doesn't show that they're right.", "quantities": [{"quantity": "the mean surface energy of its two faces, against free H2O at 0 K, in J/m²", "methods_and_checks": ["Single points, in VASP unless another code is named, on r²SCAN+rVV10 structures that the learned potential PET-MAD searched, at 0 K with static nuclei. One-shot HSE06 is HSE06's energy and levels on r²SCAN+rVV10's orbitals, without self-consistency. r²SCAN+rVV10's adsorption energies of water, with no vibrations, against 10 heats measured on oxides' powders: 39% off on average (our mark is 25%), and 10 are too large in size; the changes between them are 59% off (mark 50%), and 26 of 33 go the right way. This missed our marks. r²SCAN+rVV10's adsorption energies of water and ammonia, with no vibrations, against 6 from thermal desorption off single faces of TiO2 and MgO: 24% off on average (our mark is 25%), and 5 are too large in size; the changes between them are 40% off (mark 50%), and 6 of 6 go the right way. This met our marks. r²SCAN+rVV10's surface energies with water, against 7 measured on powders: 62% off on average (our mark is 25%), and 0 are too large in size; the changes between them are 92% off (mark 50%), and 13 of 17 go the right way. This missed our marks. A search with twice the effort, from another seed, found a lower form, by over 0.02 J/m², in 3 of 34 films with an ending or moved ions that keep their phase. The largest gain was 0.09 J/m², or 8% of their mean surface energy. The records give the forms so found, but a film with no such start may have missed as much."], "members": [{"member": "HfO2", "note": "The bare film that its change counts from is only metastable, 0.41 J/m² over one that has left the phase, in r²SCAN+rVV10.", "r²SCAN+rVV10": -0.142, "r²SCAN": -0.185, "PBEsol": -0.2, "LDA": -0.498, "one-shot HSE06": -0.07, "HSE06": -0.075}, {"member": "ZrO2", "note": "A film that we count as having left this phase is 0.01 J/m² lower in r²SCAN+rVV10. It lies on another cut of the crystal than the one that breaks the fewest bonds, on which it ended higher or left its phase. Like films may lie on either cut, and a difference between them can be mainly due to that. The bare film that its change counts from lies on another cut of the crystal, so that change includes rearranging the film from one cut to the other. The bare film that its change counts from is only metastable, 0.32 J/m² over one that has left the phase, in r²SCAN+rVV10.", "r²SCAN+rVV10": -0.132, "r²SCAN": -0.171, "PBEsol": -0.189, "LDA": -0.504, "one-shot HSE06": -0.041, "HSE06": -0.046}, {"member": "Hf0.5Zr0.5O2", "note": "The bare film that its change counts from is only metastable, 0.34 J/m² over one that has left the phase, in r²SCAN+rVV10.", "r²SCAN+rVV10": -0.136, "r²SCAN": -0.176, "PBEsol": -0.189, "LDA": -0.477, "one-shot HSE06": -0.064, "HSE06": -0.068}], "agreement": {"margin": 0.02, "all methods": {"on_each_member's_sign": {"agree": 3, "disagree": 0}, "on_each_pair's_order": {"agree": 0, "disagree": 1, "too_close_to_tell": 2}}, "r²SCAN against r²SCAN+rVV10": {"on_each_member's_sign": {"agree": 3, "disagree": 0}, "on_each_pair's_order": {"agree": 0, "disagree": 0, "too_close_to_tell": 3}, "mean_difference": -0.0407, "mean_absolute_difference_as_percent_of_the_mean_size": 29.8, "mean_absolute_difference_in_changes_between_members_as_percent_of_their_mean_size": null}, "PBEsol against r²SCAN+rVV10": {"on_each_member's_sign": {"agree": 3, "disagree": 0}, "on_each_pair's_order": {"agree": 0, "disagree": 0, "too_close_to_tell": 3}, "mean_difference": -0.056, "mean_absolute_difference_as_percent_of_the_mean_size": 41.0, "mean_absolute_difference_in_changes_between_members_as_percent_of_their_mean_size": null}, "LDA against r²SCAN+rVV10": {"on_each_member's_sign": {"agree": 3, "disagree": 0}, "on_each_pair's_order": {"agree": 0, "disagree": 0, "too_close_to_tell": 3}, "mean_difference": -0.356, "mean_absolute_difference_as_percent_of_the_mean_size": 260.7, "mean_absolute_difference_in_changes_between_members_as_percent_of_their_mean_size": null}, "one-shot HSE06 against r²SCAN+rVV10": {"on_each_member's_sign": {"agree": 3, "disagree": 0}, "on_each_pair's_order": {"agree": 0, "disagree": 0, "too_close_to_tell": 3}, "mean_difference": 0.0783, "mean_absolute_difference_as_percent_of_the_mean_size": 57.3, "mean_absolute_difference_in_changes_between_members_as_percent_of_their_mean_size": null}, "HSE06 against r²SCAN+rVV10": {"on_each_member's_sign": {"agree": 3, "disagree": 0}, "on_each_pair's_order": {"agree": 0, "disagree": 0, "too_close_to_tell": 3}, "mean_difference": 0.0737, "mean_absolute_difference_as_percent_of_the_mean_size": 53.9, "mean_absolute_difference_in_changes_between_members_as_percent_of_their_mean_size": null}}}, {"quantity": "the film's energy over the compound's usual crystal, against free H2O at 0 K, in meV per cation", "methods_and_checks": ["Single points, in VASP unless another code is named, on r²SCAN+rVV10 structures that the learned potential PET-MAD searched, at 0 K with static nuclei. One-shot HSE06 is HSE06's energy and levels on r²SCAN+rVV10's orbitals, without self-consistency. r²SCAN+rVV10's adsorption energies of water, with no vibrations, against 10 heats measured on oxides' powders: 39% off on average (our mark is 25%), and 10 are too large in size; the changes between them are 59% off (mark 50%), and 26 of 33 go the right way. This missed our marks. r²SCAN+rVV10's adsorption energies of water and ammonia, with no vibrations, against 6 from thermal desorption off single faces of TiO2 and MgO: 24% off on average (our mark is 25%), and 5 are too large in size; the changes between them are 40% off (mark 50%), and 6 of 6 go the right way. This met our marks. r²SCAN+rVV10's surface energies with water, against 7 measured on powders: 62% off on average (our mark is 25%), and 0 are too large in size; the changes between them are 92% off (mark 50%), and 13 of 17 go the right way. This missed our marks. A search with twice the effort, from another seed, found a lower form, by over 0.02 J/m², in 3 of 34 films with an ending or moved ions that keep their phase. The largest gain was 0.09 J/m², or 8% of their mean surface energy. The records give the forms so found, but a film with no such start may have missed as much."], "members": [{"member": "HfO2", "note": "The bare film that its change counts from is only metastable, 0.41 J/m² over one that has left the phase, in r²SCAN+rVV10.", "r²SCAN+rVV10": -13.6, "r²SCAN": -14.5, "PBEsol": -22.2, "LDA": -156.0, "one-shot HSE06": 43.1, "HSE06": 41.5}, {"member": "ZrO2", "note": "A film that we count as having left this phase is 0.01 J/m² lower in r²SCAN+rVV10. It lies on another cut of the crystal than the one that breaks the fewest bonds, on which it ended higher or left its phase. Like films may lie on either cut, and a difference between them can be mainly due to that. The bare film that its change counts from lies on another cut of the crystal, so that change includes rearranging the film from one cut to the other. The bare film that its change counts from is only metastable, 0.32 J/m² over one that has left the phase, in r²SCAN+rVV10.", "r²SCAN+rVV10": -20.3, "r²SCAN": -21.4, "PBEsol": -26.7, "LDA": -170.8, "one-shot HSE06": 45.4, "HSE06": 43.6}, {"member": "Hf0.5Zr0.5O2", "note": "The bare film that its change counts from is only metastable, 0.34 J/m² over one that has left the phase, in r²SCAN+rVV10.", "r²SCAN+rVV10": -17.8, "r²SCAN": -18.2, "PBEsol": -23.0, "LDA": -154.3, "one-shot HSE06": 39.6, "HSE06": 38.2}], "agreement": {"margin": 3.0, "all methods": {"on_each_member's_sign": {"agree": 0, "disagree": 3}, "on_each_pair's_order": {"agree": 0, "disagree": 1, "too_close_to_tell": 2}}, "r²SCAN against r²SCAN+rVV10": {"on_each_member's_sign": {"agree": 3, "disagree": 0}, "on_each_pair's_order": {"agree": 2, "disagree": 0, "too_close_to_tell": 1}, "mean_difference": -0.8, "mean_absolute_difference_as_percent_of_the_mean_size": 4.6, "mean_absolute_difference_in_changes_between_members_as_percent_of_their_mean_size": 10.4}, "PBEsol against r²SCAN+rVV10": {"on_each_member's_sign": {"agree": 3, "disagree": 0}, "on_each_pair's_order": {"agree": 1, "disagree": 0, "too_close_to_tell": 2}, "mean_difference": -6.73, "mean_absolute_difference_as_percent_of_the_mean_size": 39.1, "mean_absolute_difference_in_changes_between_members_as_percent_of_their_mean_size": 50.7}, "LDA against r²SCAN+rVV10": {"on_each_member's_sign": {"agree": 3, "disagree": 0}, "on_each_pair's_order": {"agree": 1, "disagree": 0, "too_close_to_tell": 2}, "mean_difference": -143.0, "mean_absolute_difference_as_percent_of_the_mean_size": 830.6, "mean_absolute_difference_in_changes_between_members_as_percent_of_their_mean_size": 209.0}, "one-shot HSE06 against r²SCAN+rVV10": {"on_each_member's_sign": {"agree": 0, "disagree": 3}, "on_each_pair's_order": {"agree": 1, "disagree": 0, "too_close_to_tell": 2}, "mean_difference": 59.9, "mean_absolute_difference_as_percent_of_the_mean_size": 347.8, "mean_absolute_difference_in_changes_between_members_as_percent_of_their_mean_size": 134.3}, "HSE06 against r²SCAN+rVV10": {"on_each_member's_sign": {"agree": 0, "disagree": 3}, "on_each_pair's_order": {"agree": 1, "disagree": 0, "too_close_to_tell": 2}, "mean_difference": 58.3, "mean_absolute_difference_as_percent_of_the_mean_size": 338.5, "mean_absolute_difference_in_changes_between_members_as_percent_of_their_mean_size": 131.3}}}, {"quantity": "the film's gap, in eV", "methods_and_checks": ["Single points, in VASP unless another code is named, on r²SCAN+rVV10 structures that the learned potential PET-MAD searched, at 0 K with static nuclei. One-shot HSE06 is HSE06's energy and levels on r²SCAN+rVV10's orbitals, without self-consistency. The crystals' ionisation energies in HSE06, one-shot or self-consistent, against 9 from photoemission on oxides and GaN: 7% off on average (our mark is 10%), and 3 are too large in size; the changes between them are 71% off (mark 50%), and 24 of 27 go the right way. This missed our marks. A search with twice the effort, from another seed, found a lower form, by over 0.02 J/m², in 3 of 34 films with an ending or moved ions that keep their phase. The largest gain was 0.09 J/m², or 8% of their mean surface energy. The records give the forms so found, but a film with no such start may have missed as much. With hydrogen on the faces, the levels depend on which of several nearly tied arrangements is lowest. In 33 of our first 94 watered films with several forms, those within 0.1 eV of each other differed by over 0.5 eV in the vacuum's step, and by up to 1.9 eV, or 30% of an ionisation energy. One-shot gaps are wider than self-consistent ones by 10% in TiO2, 32% in CeO2, and within 5% of them in our other compounds that had both."], "members": [{"member": "HfO2", "note": "The bare film that its change counts from is only metastable, 0.41 J/m² over one that has left the phase, in r²SCAN+rVV10.", "r²SCAN+rVV10": 5.06, "one-shot HSE06": 6.41, "HSE06": 6.27}, {"member": "ZrO2", "note": "A film that we count as having left this phase is 0.01 J/m² lower in r²SCAN+rVV10. It lies on another cut of the crystal than the one that breaks the fewest bonds, on which it ended higher or left its phase. Like films may lie on either cut, and a difference between them can be mainly due to that. The bare film that its change counts from lies on another cut of the crystal, so that change includes rearranging the film from one cut to the other. The bare film that its change counts from is only metastable, 0.32 J/m² over one that has left the phase, in r²SCAN+rVV10.", "r²SCAN+rVV10": 4.44, "one-shot HSE06": 5.68, "HSE06": 5.59}, {"member": "Hf0.5Zr0.5O2", "note": "The bare film that its change counts from is only metastable, 0.34 J/m² over one that has left the phase, in r²SCAN+rVV10.", "r²SCAN+rVV10": 4.6, "one-shot HSE06": 5.93, "HSE06": 5.79}], "agreement": {"margin": 0.05, "all methods": {"on_each_member's_sign": {"agree": 3, "disagree": 0}, "on_each_pair's_order": {"agree": 3, "disagree": 0}}, "one-shot HSE06 against r²SCAN+rVV10": {"on_each_member's_sign": {"agree": 3, "disagree": 0}, "on_each_pair's_order": {"agree": 3, "disagree": 0}, "mean_difference": 1.31, "mean_absolute_difference_as_percent_of_the_mean_size": 27.8, "mean_absolute_difference_in_changes_between_members_as_percent_of_their_mean_size": 17.7}, "HSE06 against r²SCAN+rVV10": {"on_each_member's_sign": {"agree": 3, "disagree": 0}, "on_each_pair's_order": {"agree": 3, "disagree": 0}, "mean_difference": 1.18, "mean_absolute_difference_as_percent_of_the_mean_size": 25.2, "mean_absolute_difference_in_changes_between_members_as_percent_of_their_mean_size": 9.7}}}, {"quantity": "the crystal's ionisation energy through the film's faces, as their mean, in eV", "methods_and_checks": ["Single points, in VASP unless another code is named, on r²SCAN+rVV10 structures that the learned potential PET-MAD searched, at 0 K with static nuclei. One-shot HSE06 is HSE06's energy and levels on r²SCAN+rVV10's orbitals, without self-consistency. The crystals' ionisation energies in HSE06, one-shot or self-consistent, against 9 from photoemission on oxides and GaN: 7% off on average (our mark is 10%), and 3 are too large in size; the changes between them are 71% off (mark 50%), and 24 of 27 go the right way. This missed our marks. A search with twice the effort, from another seed, found a lower form, by over 0.02 J/m², in 3 of 34 films with an ending or moved ions that keep their phase. The largest gain was 0.09 J/m², or 8% of their mean surface energy. The records give the forms so found, but a film with no such start may have missed as much. With hydrogen on the faces, the levels depend on which of several nearly tied arrangements is lowest. In 33 of our first 94 watered films with several forms, those within 0.1 eV of each other differed by over 0.5 eV in the vacuum's step, and by up to 1.9 eV, or 30% of an ionisation energy. One-shot gaps are wider than self-consistent ones by 10% in TiO2, 32% in CeO2, and within 5% of them in our other compounds that had both."], "members": [{"member": "HfO2", "note": "The bare film that its change counts from is only metastable, 0.41 J/m² over one that has left the phase, in r²SCAN+rVV10.", "r²SCAN+rVV10": 7.26, "one-shot HSE06": 8.01, "HSE06": 8.05}, {"member": "ZrO2", "note": "A film that we count as having left this phase is 0.01 J/m² lower in r²SCAN+rVV10. It lies on another cut of the crystal than the one that breaks the fewest bonds, on which it ended higher or left its phase. Like films may lie on either cut, and a difference between them can be mainly due to that. The bare film that its change counts from lies on another cut of the crystal, so that change includes rearranging the film from one cut to the other. The bare film that its change counts from is only metastable, 0.32 J/m² over one that has left the phase, in r²SCAN+rVV10.", "r²SCAN+rVV10": 5.69, "one-shot HSE06": 6.44, "HSE06": 6.42}, {"member": "Hf0.5Zr0.5O2", "note": "The bare film that its change counts from is only metastable, 0.34 J/m² over one that has left the phase, in r²SCAN+rVV10.", "r²SCAN+rVV10": 7.22, "one-shot HSE06": 7.97, "HSE06": 8.01}], "agreement": {"margin": 0.05, "all methods": {"on_each_member's_sign": {"agree": 3, "disagree": 0}, "on_each_pair's_order": {"agree": 2, "disagree": 0, "too_close_to_tell": 1}}, "one-shot HSE06 against r²SCAN+rVV10": {"on_each_member's_sign": {"agree": 3, "disagree": 0}, "on_each_pair's_order": {"agree": 2, "disagree": 0, "too_close_to_tell": 1}, "mean_difference": 0.75, "mean_absolute_difference_as_percent_of_the_mean_size": 11.2, "mean_absolute_difference_in_changes_between_members_as_percent_of_their_mean_size": 0.0}, "HSE06 against r²SCAN+rVV10": {"on_each_member's_sign": {"agree": 3, "disagree": 0}, "on_each_pair's_order": {"agree": 2, "disagree": 0, "too_close_to_tell": 1}, "mean_difference": 0.77, "mean_absolute_difference_as_percent_of_the_mean_size": 11.5, "mean_absolute_difference_in_changes_between_members_as_percent_of_their_mean_size": 3.8}}}, {"quantity": "the energy of the change from the bare film, against free H2O at 0 K, in eV for each (H2O taken up)", "methods_and_checks": ["Single points, in VASP unless another code is named, on r²SCAN+rVV10 structures that the learned potential PET-MAD searched, at 0 K with static nuclei. One-shot HSE06 is HSE06's energy and levels on r²SCAN+rVV10's orbitals, without self-consistency. r²SCAN+rVV10's adsorption energies of water, with no vibrations, against 10 heats measured on oxides' powders: 39% off on average (our mark is 25%), and 10 are too large in size; the changes between them are 59% off (mark 50%), and 26 of 33 go the right way. This missed our marks. r²SCAN+rVV10's adsorption energies of water and ammonia, with no vibrations, against 6 from thermal desorption off single faces of TiO2 and MgO: 24% off on average (our mark is 25%), and 5 are too large in size; the changes between them are 40% off (mark 50%), and 6 of 6 go the right way. This met our marks. r²SCAN+rVV10's surface energies with water, against 7 measured on powders: 62% off on average (our mark is 25%), and 0 are too large in size; the changes between them are 92% off (mark 50%), and 13 of 17 go the right way. This missed our marks. A search with twice the effort, from another seed, found a lower form, by over 0.02 J/m², in 3 of 34 films with an ending or moved ions that keep their phase. The largest gain was 0.09 J/m², or 8% of their mean surface energy. The records give the forms so found, but a film with no such start may have missed as much."], "members": [{"member": "HfO2", "note": "The bare film that its change counts from is only metastable, 0.41 J/m² over one that has left the phase, in r²SCAN+rVV10.", "r²SCAN+rVV10": -2.017, "r²SCAN": -1.849, "PBEsol": -1.726, "LDA": -2.148, "one-shot HSE06": -1.633, "HSE06": -1.632}, {"member": "ZrO2", "note": "A film that we count as having left this phase is 0.01 J/m² lower in r²SCAN+rVV10. It lies on another cut of the crystal than the one that breaks the fewest bonds, on which it ended higher or left its phase. Like films may lie on either cut, and a difference between them can be mainly due to that. The bare film that its change counts from lies on another cut of the crystal, so that change includes rearranging the film from one cut to the other. The bare film that its change counts from is only metastable, 0.32 J/m² over one that has left the phase, in r²SCAN+rVV10.", "r²SCAN+rVV10": -1.845, "r²SCAN": -1.686, "PBEsol": -1.573, "LDA": -2.02, "one-shot HSE06": -1.48, "HSE06": -1.482}, {"member": "Hf0.5Zr0.5O2", "note": "The bare film that its change counts from is only metastable, 0.34 J/m² over one that has left the phase, in r²SCAN+rVV10.", "r²SCAN+rVV10": -1.922, "r²SCAN": -1.757, "PBEsol": -1.639, "LDA": -2.059, "one-shot HSE06": -1.557, "HSE06": -1.557}], "agreement": {"margin": 0.03, "all methods": {"on_each_member's_sign": {"agree": 3, "disagree": 0}, "on_each_pair's_order": {"agree": 3, "disagree": 0}}, "r²SCAN against r²SCAN+rVV10": {"on_each_member's_sign": {"agree": 3, "disagree": 0}, "on_each_pair's_order": {"agree": 3, "disagree": 0}, "mean_difference": 0.164, "mean_absolute_difference_as_percent_of_the_mean_size": 8.5, "mean_absolute_difference_in_changes_between_members_as_percent_of_their_mean_size": 5.2}, "PBEsol against r²SCAN+rVV10": {"on_each_member's_sign": {"agree": 3, "disagree": 0}, "on_each_pair's_order": {"agree": 3, "disagree": 0}, "mean_difference": 0.282, "mean_absolute_difference_as_percent_of_the_mean_size": 14.6, "mean_absolute_difference_in_changes_between_members_as_percent_of_their_mean_size": 11.0}, "LDA against r²SCAN+rVV10": {"on_each_member's_sign": {"agree": 3, "disagree": 0}, "on_each_pair's_order": {"agree": 3, "disagree": 0}, "mean_difference": -0.148, "mean_absolute_difference_as_percent_of_the_mean_size": 7.7, "mean_absolute_difference_in_changes_between_members_as_percent_of_their_mean_size": 25.6}, "one-shot HSE06 against r²SCAN+rVV10": {"on_each_member's_sign": {"agree": 3, "disagree": 0}, "on_each_pair's_order": {"agree": 3, "disagree": 0}, "mean_difference": 0.371, "mean_absolute_difference_as_percent_of_the_mean_size": 19.3, "mean_absolute_difference_in_changes_between_members_as_percent_of_their_mean_size": 11.0}, "HSE06 against r²SCAN+rVV10": {"on_each_member's_sign": {"agree": 3, "disagree": 0}, "on_each_pair's_order": {"agree": 3, "disagree": 0}, "mean_difference": 0.371, "mean_absolute_difference_as_percent_of_the_mean_size": 19.2, "mean_absolute_difference_in_changes_between_members_as_percent_of_their_mean_size": 12.8}}}, {"quantity": "the mean surface stress, in N/m", "methods_and_checks": ["Single points, in VASP unless another code is named, on r²SCAN+rVV10 structures that the learned potential PET-MAD searched, at 0 K with static nuclei. One-shot HSE06 is HSE06's energy and levels on r²SCAN+rVV10's orbitals, without self-consistency. It hasn't been checked against measurements. A search with twice the effort, from another seed, found a lower form, by over 0.02 J/m², in 3 of 34 films with an ending or moved ions that keep their phase. The largest gain was 0.09 J/m², or 8% of their mean surface energy. The records give the forms so found, but a film with no such start may have missed as much."], "members": [{"member": "HfO2", "note": "The bare film that its change counts from is only metastable, 0.41 J/m² over one that has left the phase, in r²SCAN+rVV10.", "r²SCAN+rVV10": -1.59}, {"member": "ZrO2", "note": "A film that we count as having left this phase is 0.01 J/m² lower in r²SCAN+rVV10. It lies on another cut of the crystal than the one that breaks the fewest bonds, on which it ended higher or left its phase. Like films may lie on either cut, and a difference between them can be mainly due to that. The bare film that its change counts from lies on another cut of the crystal, so that change includes rearranging the film from one cut to the other. The bare film that its change counts from is only metastable, 0.32 J/m² over one that has left the phase, in r²SCAN+rVV10.", "r²SCAN+rVV10": -0.93}, {"member": "Hf0.5Zr0.5O2", "note": "The bare film that its change counts from is only metastable, 0.34 J/m² over one that has left the phase, in r²SCAN+rVV10.", "r²SCAN+rVV10": -1.41}]}, {"quantity": "the polar shift in the film's middle, as a percentage of the crystal's", "methods_and_checks": ["Single points, in VASP unless another code is named, on r²SCAN+rVV10 structures that the learned potential PET-MAD searched, at 0 K with static nuclei. One-shot HSE06 is HSE06's energy and levels on r²SCAN+rVV10's orbitals, without self-consistency. It hasn't been checked against measurements. A search with twice the effort, from another seed, found a lower form, by over 0.02 J/m², in 3 of 34 films with an ending or moved ions that keep their phase. The largest gain was 0.09 J/m², or 8% of their mean surface energy. The records give the forms so found, but a film with no such start may have missed as much. With hydrogen on the faces, the levels depend on which of several nearly tied arrangements is lowest. In 33 of our first 94 watered films with several forms, those within 0.1 eV of each other differed by over 0.5 eV in the vacuum's step, and by up to 1.9 eV, or 30% of an ionisation energy."], "members": [{"member": "HfO2", "note": "The bare film that its change counts from is only metastable, 0.41 J/m² over one that has left the phase, in r²SCAN+rVV10.", "r²SCAN+rVV10": 104.0}, {"member": "ZrO2", "note": "A film that we count as having left this phase is 0.01 J/m² lower in r²SCAN+rVV10. It lies on another cut of the crystal than the one that breaks the fewest bonds, on which it ended higher or left its phase. Like films may lie on either cut, and a difference between them can be mainly due to that. The bare film that its change counts from lies on another cut of the crystal, so that change includes rearranging the film from one cut to the other. The bare film that its change counts from is only metastable, 0.32 J/m² over one that has left the phase, in r²SCAN+rVV10.", "r²SCAN+rVV10": 81.0}, {"member": "Hf0.5Zr0.5O2", "note": "The bare film that its change counts from is only metastable, 0.34 J/m² over one that has left the phase, in r²SCAN+rVV10.", "r²SCAN+rVV10": 106.0}]}]}